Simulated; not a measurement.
{"formula": "HgSO4", "space_group": "Pmn2_1", "property": "relaxed structure and ground state", "method": {"name": "r²SCAN+rVV10", "program": "dft", "spin_orbit_shift_from": {"band gap": "r²SCAN+rVV10+SOC", "formation energy": "r²SCAN+rVV10+SOC"}, "in_general": "The crystal is relaxed with density functional theory in a plane-wave PAW code, using r²SCAN+rVV10, with spin. That is r²SCAN, a meta-GGA functional, with the nonlocal rVV10 term for dispersion forces. DFT starts from a learned potential's guess (PET-MAD or PET-OMat) where that lies near the starting structure, and from the starting structure too where the guess goes far. A few collinear magnetic orders are tried wherever a moment survives, and the relaxation keeps the starting symmetry unless such an order lowers it. All this is at 0 K, for perfectly ordered crystals, without zero-point energy, spin–orbit coupling or a Hubbard U."}, "values": {"volume_Å3_per_atom": 12.57, "density_g_per_cm3": 6.53, "formation_energy_eV_per_atom": -1.189, "cohesive_energy_eV_per_atom": 3.73, "band_gap_eV": 2.01, "least_direct_gap_eV": 2.51, "formation_energy_with_spin_orbit_eV_per_atom": -1.179, "band_gap_with_spin_orbit_eV": 1.95, "magnetic_order": "none"}, "structure": {"cell": {"a": 6.621, "b": 4.741, "c": 4.803}, "sites": [["Hg", "2a", 0, 0.1762, 0], ["S", "2a", 0, 0.6732, 0.4888], ["O", "2a", 0, 0.3648, 0.4392], ["O", "2a", 0, 0.7142, 0.7936], ["O", "4b", 0.1776, 0.8089, 0.3534]], "relaxed_in": "r²SCAN+rVV10", "starting_structure": "a measured one from the Crystallography Open Database", "before_relaxation": {"space_group": "Pmn2_1", "cell": {"a": 6.572, "b": 4.778, "c": 4.812}, "sites": [["Hg", "2a", 0, 0.1724, 0], ["S", "2a", 0, 0.6745, 0.4944], ["O", "2a", 0, 0.3709, 0.432], ["O", "2a", 0, 0.7124, 0.7893], ["O", "4b", 0.1791, 0.8104, 0.3561]]}}, "measured": ["Measured at an unlisted temperature: a = 6.572 Å, b = 4.778 Å and c = 4.812 Å (Zeitschrift für Kristallographie 153, 121, 1980; COD 8103528). The relaxed volume is 0.2% smaller. In the measured cell, the relaxed fractional coordinates put every atom within 0.05 Å of its measured place."], "notes_on_the_results": {"notes": ["Relaxed HgSO₄: space group Pmn2_1, 12 atoms in the primitive cell, 12.57 Å³ per atom, 6.53 g/cm³", "Neighbours: Hg has 8 O (4 at 2.25 to 2.40 and 4 at 2.70 to 2.84 Å). S has 4 O (2 at 1.48 and 2 at 1.49 Å). O1 has 1 S at 1.48 Å and 2 Hg at 2.29 and 2.84 Å. O2 has 1 S at 1.48 Å and 2 Hg at 2.40 and 2.74 Å. O3 has 1 S at 1.49 Å and 2 Hg at 2.25 and 2.70 Å.", "Formation energy: −1.189 eV per atom, from solid Hg (space group R-3m), orthorhombic S₈ (space group Fddd) and O₂ molecules.", "Magnetism: no moments survive from a start with parallel spins.", "Band gap (r²SCAN+rVV10): 2.01 eV, indirect, from the zone-boundary point k = (0.5, 0, 0.5) to Γ. The least direct gap is 2.51 eV, at Γ. Here k is in the reciprocal axes of the conventional cell.", "Band gap in r²SCAN+rVV10, with spin–orbit coupling: 1.95 eV, against 2.01 eV without it. With it the least direct gap is 2.48 eV.", "In r²SCAN+rVV10 the coupling raises the formation energy by 0.010 eV per atom, to −1.179."]}, "run_times": {"this_calculation": ["r²SCAN+rVV10 single point, 3 runs (12 atoms): from 6 s (36 k-points) to 16 s (240 k-points) on 4 vCPUs (AMD EPYC), summing to 36 s.", "r²SCAN+rVV10 relaxation (12 atoms, 72 k-points, 7 steps): 19 s on 4 vCPUs (Intel Xeon).", "r²SCAN+rVV10 single point with band energies (12 atoms, 72 k-points, bands at 103 k-points): 9 s on 16 vCPUs (AMD EPYC).", "r²SCAN+rVV10 single point with band energies, 2 runs (12 atoms, 72 k-points): 7 s (bands at 10 k-points) and 11 s (bands at 29 k-points) on 4 vCPUs (AMD EPYC).", "r²SCAN+rVV10+SOC single point with band energies (12 atoms, 36 k-points, bands at 13 k-points): 6 s on 16 vCPUs (AMD EPYC).", "Together these used 8.9 vCPU-minutes."]}}